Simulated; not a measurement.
{"formula": "InTi4Te8", "space_group": "R-3m", "property": "plasma frequency and Fermi velocity", "method": {"name": "r²SCAN+rVV10", "program": "The DFT code and BoltzTraP2 26.3.1", "known_error": "In our tests on 28 metals, its plasma frequencies missed the measured ones by 13% in the median and were mostly too high, most of all in the magnets Fe and FeSn, at 1.7 and 2.6 times the measured."}, "notes": ["BoltzTraP2 interpolated the bands from 1144 irreducible k-points. The sums over the Fermi surface are at 300 K, without spin–orbit coupling. The plasma frequency is Drude's, unscreened. All electrons are taken to have one mean free path λ, which isn't calculated. Correlations that make electrons heavier are left out.", "These are the figures of the magnetic order that is given, and can change much with that order."], "caution": "The crystal's structure or ground state is in some doubt; see the notes after the results.", "structure": {"cell": {"a": 7.654, "c": 22.822}, "sites": [["In", "3a", 0, 0, 0], ["Ti", "3b", 0, 0, 0.5], ["Ti", "9d", 0.5, 0, 0.5], ["Te", "6c", 0, 0, 0.2409], ["Te", "18h", 0.1654, 0.8346, 0.5738]], "relaxed_in": "r²SCAN+rVV10", "starting_structure": "a calculated one from the Alexandria database"}, "values": {"plasma_frequency_eV": 1.68, "rms_fermi_velocity_1e5_m_per_s": 2.73, "resistivity_times_mean_free_path_1e-16_ohm_m2": 50.7, "lowest_plasma_frequency_eV": 0.68, "highest_plasma_frequency_eV": 2.0, "resistivity_times_mean_free_path_along_best_axis_1e-16_ohm_m2": 36.1, "resistivity_times_mean_free_path_along_worst_axis_1e-16_ohm_m2": 260, "spin_polarisation_of_current_percent": 55}, "ground_state": {"method": "r²SCAN+rVV10", "program": "dft", "energy_above_hull_meV_per_atom": 44, "magnetic_order": "ferromagnetic"}, "notes_on_the_results": {"notes": ["The plasma frequency is 2.00 eV in the ab plane and 0.68 along c, with a root mean square of 1.68.", "The resistivity times λ is 36.1 × 10⁻¹⁶ Ω m² in the ab plane and 260 along c, with a harmonic mean of 50.7.", "The mean plasma frequency is 1.47 eV for the majority spin and 0.80 eV for the minority spin, which add in squares. In these sums the two spins have 0.29 and 0.14 states per eV and atom, with root-mean-square velocities of 2.91 and 2.30 × 10⁵ m/s. With one relaxation time, the current's spin polarisation is 55%, in favour of the majority spin.", "The remaining notes are on the crystal's structure and ground state.", "DFT often gives a metal weak moments that the real one lacks, so this one's may not be real."]}, "run_times": {"this_property": ["r²SCAN+rVV10 single point with band energies, 10 runs (13 atoms, 245 k-points, spin-polarised): from 40 s (bands at 165 k-points) to 4.0 min (bands at 320 k-points) on 16 vCPUs, summing to 18 min.", "BoltzTraP2, band interpolation and Boltzmann transport, 5 runs (13 atoms, 17 bands): from 3 s (28 irreducible k-points) to 12 s (1,144 irreducible k-points) on 4 vCPUs (AMD EPYC), summing to 29 s.", "Together these used 4.8 vCPU-hours."]}}